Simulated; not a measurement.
{"property": "how strain changes a hop's barrier", "host": "polar orthorhombic HfO2", "formula": "HfO2", "defect": "S on a site of O paired with a vacancy of O", "symbol": "S_O–v_O", "method": "Plane-wave PAW DFT, in a supercell of 144 sites with one k-point away from Γ, Gaussian smearing of 0.01 eV and no symmetry, at 0 K and without vibrations, dispersion or spin–orbit coupling. The starts are the lowest form and the highest saddle of the lowest path for long-range travel that a search with elastic bands had found in r²SCAN, without strain and with an older build. That path keeps the vacancy within 4.3 Å of the guest. r²SCAN relaxed the atoms to 0.005 eV/Å without strain, and to 0.01 at each strain of the series. The saddle, to twice those forces, came from a minimum-mode search that tested its curvature and order once but not its ends, and was mostly followed by relaxations across that mode and our own Newton steps along it. HSE06 and PBEsol each moved the atoms again, without strain. Each method has its own lattice and elastic constants, and its cutoff's middle is 570 eV in r²SCAN, 510 eV in HSE06 and 510 eV in PBEsol. Each relaxed cell was searched for lower electronic states. A strained one starts from the unstrained structure and magnetic order, so another form may come lower under strain. Dipoles come from the stress less the perfect supercell's, averaged over the defect's own symmetry. Charged formation energies have Kumagai and Oba's correction, with r²SCAN's static permittivity and its slope in the strain. Their dipoles take the band edge's own slope, in place of the program's estimated offset. A barrier is a plain difference of energies.", "known_error": "This kind missed its check against measurements. The main methods missed five measured migration volumes, all small, by 93% of their mean size on average. Only one was in a host with a gap, germanium, where r²SCAN has the right sign but over twice the size. No saddle's anisotropy was checked. A migration volume can depend on the supercell's size, mostly in oxides and Ge. In r²SCAN a larger supercell changed 13 of 77 migration volumes by over 10% and 0.5 Å³, with a median of 19% among those. Ten of them were among the 32 in oxides, and two among the five in Ge.", "definitions": "Strain and stress are positive in tension. The conventional cell's a lies along x and its b in the plane of x and y, and tensors are listed as xx, yy, zz, yz, xz and xy. The elastic dipole is minus the formation energy's slope in the strain, with the atoms' chemical potentials fixed. The relaxation volume is that energy's slope in the pressure, where 1 Å³ is 6.24 meV/GPa. It's the crystal's change of volume at a fixed number of sites. An atom's listed neighbours are only its nearest, and may leave out bonds that are over about a tenth longer. So these volumes and the series leave out the new site that a vacancy's atom may take elsewhere, which its formation volume and enthalpy would include. A charged defect's values depend on where its electrons go, and have the Fermi level tied to the valence band's top unless they name the conduction band. Where a strain splits either edge, dipoles and slopes take its mean. The barrier is the saddle's energy over the lowest form's, which needn't lie beside it, and leaves out the defect's formation. The migration dipole is the saddle's less the mean over the lowest form's orientations, and a positive migration volume means that pressure raises the barrier. Under biaxial strain the crystal is a film on the named plane with a free face, and under uniaxial stress a bar along the named direction with free sides, both by linear elasticity.", "notes": ["Another saddle on the path lay within 0.15 eV of this one, and could become the highest under strain.", "Another path's top lay within 0.15 eV of this saddle, and could come lower under strain.", "This charge needn't be the stable one at a given Fermi level.", "The series changes the barrier by more than the margin at which the search met another form. No such rival was strained, so at the larger strains this needn't be the barrier to travel.", "Without strain, one such path runs only along one line, or any equivalent one, and the search found none as low that spreads further.", "At a biaxial strain of +2% in r²SCAN, the saddle may have changed its form, as an atom moved 0.31 Å."], "host_crystal": {"space_group": "Pca2_1", "a_b_c_Å": {"r²SCAN": [5.246, 5.03, 5.059], "HSE06": [5.245, 5.034, 5.061], "PBEsol": [5.228, 5.018, 5.042]}, "volume_per_atom_Å3": {"r²SCAN": 11.12, "HSE06": 11.14, "PBEsol": 11.02}, "bulk_modulus_GPa": {"r²SCAN": 223, "HSE06": 222, "PBEsol": 222}, "elastic_constants_in_r²SCAN_GPa": {"C11": 391, "C12": 149, "C13": 112, "C22": 419, "C23": 134, "C33": 411, "C44": 98, "C55": 94, "C66": 138}, "band_gap_eV": {"r²SCAN": 4.94, "HSE06": 6.09, "PBEsol": 4.34}, "gap_under_pressure_meV_per_GPa": {"r²SCAN": 11.1, "HSE06": 8.8, "PBEsol": 11.4}}, "lowest_form": {"charge": 2, "net_spin_μB": 0, "structure_in_r²SCAN": {"point_group_within_0.1_Å": "1", "in_words": "One S has 4 Hf at 2.35 to 2.63 Å and 2 O at 2.56 to 2.69 Å, and lies 0.86 Å from a site of O, which in the perfect crystal has 3 neighbours at a mean 2.10 Å. A site of O, which in the perfect crystal has 3 neighbours at a mean 2.10 Å, is empty, with 3 Hf at 2.31 to 2.44 Å from its middle. The host's other largest moves are Hf by 0.46 Å and O by 0.32 Å.", "nearest_atoms_Å": ["S -0.94 -0.14 -0.07", "O 1.64 2.19 -0.48", "Hf 2.84 1.19 0.86", "Hf 0.30 1.21 -1.92", "Hf 0.12 -1.97 0.97", "Hf -2.67 1.35 0.86", "O -0.93 2.37 -0.58", "Hf -2.18 -1.61 -1.87", "O -0.52 -0.50 -2.70"]}, "Bader_charges_and_volumes_in_r²SCAN": "S -1.21 e and 22.6 Å³; the perfect host's Hf +2.74 e and 9.8 Å³; the perfect host's O -1.37 e and 11.8 Å³", "elastic_dipole_eV": {"r²SCAN": [12.0, 20.0, 21.8, -1.2, 3.6, -4.0], "HSE06": [12.6, 20.0, 22.0, -1.3, 3.2, -3.7], "PBEsol": [10.8, 18.1, 19.5, -1.1, 3.9, -4.0]}, "relaxation_volume_Å3": {"r²SCAN": 12.8, "HSE06": 13.0, "PBEsol": 11.7}, "relaxation_volume_with_the_Fermi_level_at_the_conduction_band_Å3": {"r²SCAN": 16.3, "HSE06": 15.8, "PBEsol": 15.3}}, "saddle": {"charge": 2, "net_spin_μB": 0, "structure_in_r²SCAN": {"point_group_within_0.1_Å": "1", "in_words": "One S has 4 Hf at 2.38 to 2.47 Å and 7 O at 2.67 to 2.85 Å, and lies 0.24 Å from a site of O, which in the perfect crystal has 4 neighbours at a mean 2.18 Å. One O lies between the sites, with 2 Hf at 1.97 to 2.01 Å. A site of O, which in the perfect crystal has 4 neighbours at a mean 2.18 Å, is empty, with 4 Hf at 2.23 to 2.47 Å from its middle. A site of O, which in the perfect crystal has 4 neighbours at a mean 2.18 Å, is empty, with 2 Hf at 2.21 to 2.23 Å, 1 Hf at 2.40 Å and 1 Hf at 2.68 Å from its middle. The host's other largest moves are Hf by 0.55 Å, Hf by 0.42 Å, O by 0.36 Å and O by 0.32 Å.", "nearest_atoms_Å": ["O 0.65 0.14 0.11", "S -1.97 -0.46 -0.84", "Hf 2.25 1.24 0.42", "Hf -0.40 -1.49 0.67", "Hf -0.86 1.28 -2.19", "Hf 1.84 -1.30 -2.08", "Hf -3.63 -1.32 -2.31", "Hf -0.82 1.25 3.07", "O -1.65 -0.13 1.82", "Hf -3.10 1.28 0.50", "O 0.27 -2.19 2.42", "O -1.86 -0.17 -3.49", "Hf 2.11 -1.50 3.23", "O -1.36 2.20 -0.39", "O -1.26 -3.08 -0.29", "O -4.73 0.12 -0.93", "O -4.05 -2.32 -0.48", "O -1.54 2.32 -5.64"]}, "Bader_charges_and_volumes_in_r²SCAN": "S -1.14 e and 18.9 Å³; O -1.34 e and 14.2 Å³", "elastic_dipole_eV": {"r²SCAN": [24.0, 28.3, 22.5, 1.5, 5.3, -1.1], "HSE06": [24.7, 28.4, 23.4, 1.6, 5.4, -1.0], "PBEsol": [21.4, 25.9, 20.6, 1.4, 5.3, -1.5]}, "relaxation_volume_Å3": {"r²SCAN": 17.8, "HSE06": 18.3, "PBEsol": 16.2}, "relaxation_volume_with_the_Fermi_level_at_the_conduction_band_Å3": {"r²SCAN": 21.3, "HSE06": 21.1, "PBEsol": 19.9}}, "hop": {"largest_moves_between_its_ends": "O by (-0.1, 0.1, -2.1) Å", "barrier_eV": {"r²SCAN": 1.64, "HSE06": 1.65, "PBEsol": 1.59}, "migration_dipole_eV": {"r²SCAN": [12.0, 8.4, 0.8, 1.5, 5.3, -1.1], "HSE06": [12.2, 8.5, 1.5, 1.6, 5.4, -1.0], "PBEsol": [10.8, 7.9, 1.2, 1.4, 5.3, -1.5]}, "migration_volume_Å3": {"r²SCAN": 5.0, "HSE06": 5.4, "PBEsol": 4.6}, "slopes_of_the_barrier": {"meV_per_%_of_biaxial_strain": {"(0 0 1)": {"r²SCAN": -199, "HSE06": -198, "PBEsol": -179}}, "meV_per_%_of_strain_under_uniaxial_stress": {"[1 0 0]": {"r²SCAN": -93, "HSE06": -95, "PBEsol": -80}}}, "classical_rates_with_an_assumed_prefactor_of_1e13_per_s": {"at_400_°C": {"log10_of_hops_per_s": {"r²SCAN": 0.7, "HSE06": 0.7, "PBEsol": 1.1}, "factor_at_1_GPa_of_pressure": {"r²SCAN": 0.58, "HSE06": 0.56, "PBEsol": 0.61}, "range_of_the_methods_in_decades": 0.4}}}, "agreement_of_the_methods": "Each of the defect's volumes and slopes has 3 methods. Of the 7 that aren't close to zero, they agree on every sign, and their range is a median 10% of the largest size.", "series_in_r²SCAN": {"hydrostatic_pressure": {"volume_change_%": [-1.5, 0.0, 1.5], "pressure_GPa": [3.49, 0.0, -3.19], "lowest_form": {"mean_distance_from_S_to_its_4_nearest_Hf_Å": [2.502, 2.514, 2.528], "mean_distance_from_an_empty_site_of_O_to_its_neighbours_Å": [2.35, 2.363, 2.377]}, "saddle": {"mean_distance_from_S_to_its_4_nearest_Hf_Å": [2.418, 2.431, 2.446], "mean_distance_from_an_empty_site_of_O_to_its_neighbours_less_any_that_has_left_its_site_Å": [2.349, 2.361, 2.373]}, "barrier_eV": [1.747, 1.644, 1.536]}, "biaxial_strain_on_(0 0 1)": {"strain_%": [-2.0, -1.0, 0.0, 1.0, 2.0], "stress_GPa": [-10.48, -5.03, 0.0, 4.53, 8.4], "volume_change_per_unit_strain": 1.4, "lowest_form": {"mean_distance_from_S_to_its_4_nearest_Hf_Å": [2.495, 2.503, 2.514, 2.527, 2.544], "mean_distance_from_an_empty_site_of_O_to_its_neighbours_Å": [2.344, 2.353, 2.363, 2.375, 2.384]}, "saddle": {"mean_distance_from_S_to_its_4_nearest_Hf_Å": [2.409, 2.419, 2.431, 2.447, 2.472], "mean_distance_from_an_empty_site_of_O_to_its_neighbours_less_any_that_has_left_its_site_Å": [2.34, 2.351, 2.361, 2.369, 2.379]}, "barrier_eV": [1.997, 1.832, 1.644, 1.433, 1.184]}, "uniaxial_stress_along_[1 0 0]": {"strain_%": [-1.0, 0.0, 1.0], "stress_GPa": [-3.38, 0.0, 3.15], "volume_change_per_unit_strain": 0.52, "lowest_form": {"mean_distance_from_S_to_its_4_nearest_Hf_Å": [2.511, 2.514, 2.518], "mean_distance_from_an_empty_site_of_O_to_its_neighbours_Å": [2.36, 2.363, 2.366]}, "saddle": {"mean_distance_from_S_to_its_4_nearest_Hf_Å": [2.426, 2.431, 2.437], "mean_distance_from_an_empty_site_of_O_to_its_neighbours_less_any_that_has_left_its_site_Å": [2.357, 2.361, 2.365]}, "barrier_eV": [1.735, 1.644, 1.549]}}, "run_times": ["r²SCAN relaxation and search for lower states of the perfect supercell, in the DFT code (144 atoms): 171 s on 16 vCPUs (AMD EPYC).", "r²SCAN relaxation and search for lower states, in the DFT code (143 atoms): 309 s on 16 vCPUs (Intel Xeon).", "r²SCAN relaxations and searches for lower states under strain of the perfect supercell, in the DFT code, 3 runs (144 atoms): 252 to 462 s each on 16 vCPUs (AMD EPYC).", "r²SCAN relaxations and searches for lower states under strain, in the DFT code (143 atoms): 3,511 s on 16 vCPUs (Intel Xeon).", "r²SCAN saddle search and search for lower states, in the DFT code (143 atoms): 1,509 s on 16 vCPUs (Intel Xeon).", "r²SCAN saddle searches and searches for lower states under strain, in the DFT code (143 atoms): 6,974 s on 16 vCPUs (Intel Xeon).", "HSE06 relaxation and search for lower states of the perfect supercell, in the DFT code (144 atoms): 43 s on one H200.", "HSE06 relaxation and search for lower states, in the DFT code (143 atoms): 2,909 s on 16 vCPUs (Intel Xeon).", "HSE06 saddle search and search for lower states, in the DFT code (143 atoms): 2,776 s on 16 vCPUs (Intel Xeon).", "PBEsol relaxation and search for lower states of the perfect supercell, in the DFT code (144 atoms): 105 s on 8 vCPUs (AMD EPYC).", "PBEsol relaxation and search for lower states, in the DFT code (143 atoms): 144 s on 8 vCPUs (AMD EPYC).", "PBEsol saddle search and search for lower states, in the DFT code (143 atoms): 411 s on 8 vCPUs (Intel Xeon)."]}